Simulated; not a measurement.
{"formula": "La2Mn2Ni15", "space_group": "R-3m", "property": "orbital make-up of the electronic states", "method": {"name": "r²SCAN, with Löwdin's projections of the states", "program": "our DFT code", "known_error": "In our tests on 61 crystals, our DFT code and VASP agreed within 0.05 eV on a centre and 1 point on a share nine times in ten, but another choice of orbitals often changes a share by 10 to 60% of itself, and typically moves a centre by 0.1 eV, or by 0.3 for an early metal's d and 0.7 for a metal's p."}, "notes": ["Our DFT code projects the states on free atoms' orbitals, made orthogonal by Löwdin's method, and our own script averages over energy, so counts and shares are approximate.", "A shell's centre is the mean energy of the middle 80% of its filled states, over all its element's atoms, and its marks are the means around their 10% and 90% points. Its count includes its share of the bonds, so a formally empty shell has one too.", "Energies are from the Fermi level, and states are counted down to −12 eV, or −17 for La 5d. A shell may have gaps between its marks, so its centre is a mean and needn't be a level. Weight in a distant band can pull a mark far out, and the centre too.", "Densities of states are of both spins, and are converged to about 5%, except beside narrow peaks and in dips. Those at the Fermi level are averaged over about 0.1 eV, so beside a steep edge they take in its tail.", "The rest of the states lies in shells that aren't named, such as most elements' outer s, or in no orbital, as between the atoms. Most metals' empty p shells aren't projected on, so their neighbours' counts and shares take in part of that weight.", "The d shell of La is wide enough to take in part of the neighbours' states, so its weight in the filled states and at the Fermi level can be too high.", "The f shell of La is empty in the free atom, so its count is mixed in from other states, and its weight in the filled states and at the Fermi level depends much on the projection.", "The remaining notes are on the crystal's structure and ground state.", "r²SCAN can give a metal moments that are too large, or that the real one lacks, and can choose the wrong order."], "values": {"filled_shells": {"La 5d": {"electrons_per_atom": 2.6, "centre_eV": -2.87, "lower_mark_eV": -5.2, "upper_mark_eV": -0.9}, "La 4f": {"electrons_per_atom": 0.2, "centre_eV": -1.88, "lower_mark_eV": -3.8, "upper_mark_eV": -0.5}, "Mn 3d": {"electrons_per_atom": 5.6, "centre_eV": -2.92, "lower_mark_eV": -4.7, "upper_mark_eV": -1.1}, "Ni 3d": {"electrons_per_atom": 8.8, "centre_eV": -2.06, "lower_mark_eV": -3.8, "upper_mark_eV": -0.7}}, "states_at_the_fermi_level_per_eV_per_atom": 0.77, "mean_states_per_eV_per_atom_in_ranges_from_the_fermi_level": {"−1.5 to 0 eV": 1.87, "−0.3 to 0 eV": 0.92, "0 to 0.3 eV": 0.85, "0 to 1.5 eV": 0.65}, "shares_at_the_fermi_level_percent": {"Ni 3d": 80, "La 5d": 4, "Mn 3d": 3, "La 4f": 1, "the rest": 12}, "states_at_the_fermi_level_per_eV_per_atom_of_its_element": {"La 5d": 0.28, "La 4f": 0.047, "Mn 3d": 0.25, "Ni 3d": 0.78}}, "structure": {"cell": {"a": 8.386, "c": 12.247}, "sites": [["La", "6c", 0, 0, 0.3483], ["Mn", "6c", 0, 0, 0.1022], ["Ni", "9d", 0.5, 0, 0.5], ["Ni", "18f", 0.2889, 0, 0], ["Ni", "18h", 0.164, 0.836, 0.1765]], "relaxed_in": "r²SCAN", "starting_structure": "a calculated one from the Alexandria database"}, "ground_state": {"method": "r²SCAN", "program": "our DFT code", "energy_above_hull_meV_per_atom": 45, "magnetic_order": "ferromagnetic"}, "notes_on_the_results": {"notes": ["Within 1.5 eV of the Fermi level the density of states, per eV and atom and averaged over about 0.1 eV, is highest (2.72) at −1.00 eV. Within 1.5 eV of the Fermi level it is lowest (0.50) at +1.15 eV."]}, "run_times": {"this_property": ["Our DFT code, r²SCAN single point with density of states (19 atoms, 6×6×6 k-mesh, 11×11×11 k-mesh for the density of states, spin-polarised): 4.7 min on 16 vCPUs (Intel Xeon)."]}}